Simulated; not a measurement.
{"film": "amorphous GeSe₂", "guest": "Sc", "method": "Plane-wave PAW DFT in our DFT code, at Γ, in fixed periodic cells with one added atom of the guest. Many starts were proposed by a learned potential, and r²SCAN found every structure here, with a cutoff of 330 eV, coarse grids and a held total spin. Energies are single points at those structures, with a free spin and the program's search for lower electronic states, in r²SCAN, r²SCAN+rVV10 and PBEsol at 570 eV, and in HSE06 and DD-PBE0 at 510 eV. (The cutoffs are smooth, and the program's warnings quote their upper ends, 10% higher.) Another method may prefer another site, spin or path than r²SCAN's. DD-PBE0 is PBE0 with 1/ε∞ of exact exchange, here 0.18. A full shell with a wide gap was tested for a magnetic state only in r²SCAN. There is no spin–orbit coupling, and no thermal or zero-point term. A cell's highest filled and lowest empty Kohn–Sham levels are given where they lie at the guest, shifted for its images, which can put them outside the gap.", "cells": "The film is modelled by 6 periodic cells, with no surface, which were chosen from 10 for a low energy and a wide gap. First a learned NEP potential quenched them from the melt at a median rate of about 0.5 K/ps under 0.3 GPa, and the learned PET-MAD-S 1.6 annealed those. r²SCAN, in an earlier build of our DFT code, then aged each by keeping whichever of over 100 local disturbances lowered it, and r²SCAN+rVV10 relaxed it to zero stress. This record uses 3 of them. ", "check_against_measurements": "We found no measured energy of solution or charge level to check these against. In As₂Se₃, cells with Cu, Ag or Au are stablest at −1 at mid-gap, while tracers of all three drift as about +1 in the real glass. In HSE06, +1 lies under 0.1 eV higher (4% of the gap or less). The guest's Bader charge is nearly the same at both, so the glass holds the two further electrons. Ten ions' bonds in silica, two silicate glasses and As₂Se₃ were a mean of 3.7% from those in X-ray absorption, and mostly too long, which missed our mark of 3%. The measured ions have compensating charges nearby, which these lack, and six are in a glass of another composition.", "known_errors": "Cells scatter by a median 0.14 eV, and in 10 trials another seed's first search moved the stablest energy by a mean of 0.15 eV (each about 6% of a typical one), and at worst by 0.65 eV. In cells four times as large, 9 energies at charge +1 moved by a mean of 0.02 eV (about 1%), 16 at +2 by 0.10 eV (2%), and 10 at higher charges by 0.25 eV (5%), and at worst by 0.53 eV. About a tenth of charged sites have a potential that is centred away from the guest, and can be further off. VASP's r²SCAN, at the same structures, differed from 21 energies of solution by a mean of 0.04 eV (1.5%). A search twice as hard found a site over 0.1 eV lower for 16 of 81 charges, and ended that much higher for 3. Real films have rarer and deeper sites, and other defects, than a few small cells do, and their density may differ.", "film_alone": {"atoms_in_a_cell": {"Ge": 34, "Se": 68}, "density_g_per_cm3": 4.15, "r²SCAN_permittivity_at_Γ_as_a_median_of_three_cells": {"static": 7.86, "optical": 5.7}, "flaws_summed_over_these_cells": {"Ge with 2 bonds": 5, "Ge with 3 bonds": 3, "Se with 3 bonds": 4, "Se with 1 bonds": 1}}, "definitions": "An energy of solution is that of moving one atom from its own crystal (hcp Sc, relaxed in each semilocal method on a dense mesh), or from the vacuum, to the lowest site found in a cell. Any electrons go to or from the middle of that method's gap. A real contact sets another Fermi level, and each eV higher adds the charge × 1 eV, so a negative energy needn't mean that the metal dissolves. A charge is the whole cell's, and needn't be the guest's oxidation state. Its images are corrected by Kumagai and Oba's scheme. Charges from 0 to +3 were tried. A learned potential relaxed over 100 starts in a cell, in its voids and its bonds, and at each charge r²SCAN relaxed the lowest few and some others. The guest replaces no atom, so a slow reaction with the film could end lower. A charge has values only if r²SCAN leaves no loose electron, hole or spin in the film in at least half of the cells, though the film's own bonds may take up or give a pair of electrons. A level under 0 or over the gap lies in a band. Two of the film's atoms count as bonded up to 0.33 Å over their covalent radii's sum, unless both are Si, Ge, B or P and they share two or more N, O or C neighbours. A bond is listed as broken or made only if their distance also changes by over 0.5 Å, and a metal's contacts with metals, Si or Ge aren't listed.", "stablest_charge_at_mid-gap": {"r²SCAN": "+1", "r²SCAN+rVV10": "+1", "PBEsol": "+1", "HSE06": "+1", "DD-PBE0": "+1"}, "its_mean_energy_of_solution_eV": {"from_its_crystal": {"r²SCAN": -3.74, "r²SCAN+rVV10": -3.86, "PBEsol": -3.64}, "from_the_free_atom": {"r²SCAN": -7.75, "r²SCAN+rVV10": -8.05, "PBEsol": -8.17, "HSE06": -7.3, "DD-PBE0": -7.35}}, "references'_moments_μB": {"the_free_atom": 1.0, "an_atom_of_its_crystal": {"r²SCAN": 0.7, "r²SCAN+rVV10": 0.7, "PBEsol": 0.0}}, "methods_agree_on": {"the_stablest_charge": true, "the_sign_from_its_crystal": true, "the_sign_from_the_free_atom": true}, "by_charge": {"+1": {"mean_from_its_crystal_eV": {"r²SCAN": -3.74, "r²SCAN+rVV10": -3.86, "PBEsol": -3.64}, "mean_from_the_free_atom_eV": {"r²SCAN": -7.75, "r²SCAN+rVV10": -8.05, "PBEsol": -8.17, "HSE06": -7.3, "DD-PBE0": -7.35}, "r²SCAN_lowest_sites": {"cell 1": {"from_its_crystal_eV": -3.63, "charge_correction_in_that_eV": 0.18, "film's_bonds_changed": {"broken": {"Ge–Se": 1}}, "neighbours_Å": "Se 2.56, Se 2.62, Se 2.75, Se 2.78, Se 2.81, Ge 2.92", "guest's_Bader_charge_e": 1.74, "cell's_moment_μB": 0, "atoms_within_3.6_Å_of_the_guest_xyz": "Se -2.42 0.47 -0.70; Se 0.72 1.63 1.93; Se 1.25 1.61 -1.84; Se -0.75 -1.07 2.45; Se 2.44 -1.39 0.17; Ge -0.54 -2.70 -0.97; Ge 1.78 -0.55 2.90; Ge 3.19 0.38 -1.28; Ge 1.47 3.28 0.12"}, "cell 2": {"from_its_crystal_eV": -3.41, "charge_correction_in_that_eV": 0.16, "film's_bonds_changed": {"broken": {"Ge–Se": 1}}, "neighbours_Å": "Se 2.58, Se 2.69, Se 2.76, Se 2.79, Se 2.83, Se 3.04", "guest's_Bader_charge_e": 1.77, "cell's_moment_μB": 0, "atoms_within_3.6_Å_of_the_guest_xyz": "Se 1.80 -1.82 -0.30; Se -2.07 -1.64 -0.55; Se 0.36 0.43 -2.70; Se 0.06 -0.79 2.67; Se 0.53 2.57 1.07; Se -2.08 1.78 -1.34; Ge 1.53 -1.64 -2.57; Ge -2.05 -0.31 -2.75; Ge -0.73 1.65 3.11"}, "cell 3": {"from_its_crystal_eV": -4.19, "charge_correction_in_that_eV": 0.16, "film's_bonds_changed": {"broken": {"Ge–Se": 1, "Se–Se": 1}, "made": {"Ge–Se": 1}}, "neighbours_Å": "Se 2.58, Se 2.62, Se 2.63, Se 2.79, Se 2.88, Se 3.05", "guest's_Bader_charge_e": 1.78, "cell's_moment_μB": 0, "atoms_within_3.6_Å_of_the_guest_xyz": "Se -1.39 0.91 1.98; Se -2.23 -0.31 -1.33; Se 1.19 2.05 -1.16; Se 1.28 -1.73 -1.78; Se 1.91 0.34 2.14; Se -0.52 -2.65 1.43; Ge -1.04 -1.84 -2.53; Ge 2.90 1.59 0.30"}}}, "+2": {"mean_from_its_crystal_eV": {"r²SCAN": -2.6, "r²SCAN+rVV10": -2.73, "PBEsol": -2.73}, "mean_from_the_free_atom_eV": {"r²SCAN": -6.61, "r²SCAN+rVV10": -6.93, "PBEsol": -7.26, "HSE06": -6.13, "DD-PBE0": -6.2}, "r²SCAN_lowest_sites": {"cell 1": {"from_its_crystal_eV": -2.59, "charge_correction_in_that_eV": 0.66, "film's_bonds_changed": {"broken": {"Ge–Se": 1}}, "neighbours_Å": "Se 2.69, Se 2.71, Se 2.71, Se 2.79, Se 2.83, Se 3.10, Ge 3.39", "guest's_Bader_charge_e": 1.77, "cell's_moment_μB": 1.0, "guest's_Hirshfeld_moment_μB": 0.04, "atoms_within_3.6_Å_of_the_guest_xyz": "Se 0.74 2.43 -0.88; Se -1.72 -0.05 -2.09; Se 1.91 -0.95 -1.68; Se 0.08 -2.78 0.09; Se 0.15 1.26 2.52; Se -2.70 -0.49 1.43; Ge 1.95 -2.09 1.82; Ge -0.06 3.28 1.17"}, "cell 2": {"from_its_crystal_eV": -2.27, "charge_correction_in_that_eV": 0.5, "film's_bonds_changed": {"broken": {"Ge–Se": 1}}, "neighbours_Å": "Se 2.57, Se 2.68, Se 2.75, Se 2.77, Se 2.86, Se 3.07", "guest's_Bader_charge_e": 1.77, "cell's_moment_μB": 1.0, "atoms_within_3.6_Å_of_the_guest_xyz": "Se 1.77 -1.85 -0.28; Se -2.08 -1.61 -0.50; Se 0.36 0.43 -2.69; Se 0.02 -0.74 2.68; Se 0.50 2.61 1.05; Se -2.09 1.81 -1.33; Ge 1.51 -1.65 -2.56; Ge -2.07 -0.30 -2.71"}, "cell 3": {"from_its_crystal_eV": -2.94, "charge_correction_in_that_eV": 0.64, "film's_bonds_changed": {"broken": {"Ge–Se": 1, "Se–Se": 1}, "made": {"Ge–Se": 1}}, "neighbours_Å": "Se 2.59, Se 2.66, Se 2.70, Se 2.74, Se 2.78, Se 3.04", "guest's_Bader_charge_e": 1.77, "cell's_moment_μB": 1.0, "guest's_Hirshfeld_moment_μB": 0.02, "lowest_empty_level": {"share_on_the_guest": 0.04}, "atoms_within_3.6_Å_of_the_guest_xyz": "Se 0.93 2.13 -1.14; Se -2.17 0.65 1.39; Se -2.28 -0.07 -1.43; Se 1.07 -1.82 -1.74; Se 1.54 0.60 2.23; Se -0.74 -2.53 1.52; Ge 2.63 1.81 0.39; Ge -1.26 -1.92 -2.44"}}}, "+3": {"mean_from_its_crystal_eV": {"r²SCAN": -1.47, "r²SCAN+rVV10": -1.58, "PBEsol": -1.67}, "mean_from_the_free_atom_eV": {"r²SCAN": -5.48, "r²SCAN+rVV10": -5.78, "PBEsol": -6.21, "HSE06": -5.11, "DD-PBE0": -5.18}, "r²SCAN_lowest_sites": {"cell 1": {"from_its_crystal_eV": -1.59, "charge_correction_in_that_eV": 1.43, "film's_bonds_changed": {"broken": {"Ge–Se": 2}, "made": {"Ge–Se": 2}}, "neighbours_Å": "Se 2.55, Se 2.67, Se 2.75, Se 2.76, Se 2.79, Ge 2.99", "guest's_Bader_charge_e": 1.76, "cell's_moment_μB": 0, "atoms_within_3.6_Å_of_the_guest_xyz": "Se -2.43 0.40 -0.67; Se 0.78 1.68 1.92; Se 1.21 1.68 -1.81; Se 2.37 -1.43 0.07; Se -0.82 -1.18 2.40; Ge -0.61 -2.70 -1.14; Ge 3.13 0.36 -1.37; Ge 1.74 -0.71 3.05"}, "cell 2": {"from_its_crystal_eV": -1.04, "charge_correction_in_that_eV": 1.49, "film's_bonds_changed": "none", "neighbours_Å": "Se 2.62, Se 2.75, Se 2.79, Se 2.88, Se 2.89, Se 3.01, Se 3.28", "guest's_Bader_charge_e": 1.79, "cell's_moment_μB": 0, "atoms_within_3.6_Å_of_the_guest_xyz": "Se -1.06 0.75 2.28; Se 0.02 2.00 -1.88; Se 1.81 -1.82 1.08; Se 0.05 -1.77 -2.28; Se 2.22 1.62 0.88; Se -2.92 0.04 -0.75; Se -1.58 -2.82 0.54; Ge -2.27 -2.12 -1.58; Ge 1.06 1.48 3.05; Ge 0.23 0.27 -3.57"}, "cell 3": {"from_its_crystal_eV": -1.78, "charge_correction_in_that_eV": 1.43, "film's_bonds_changed": {"broken": {"Ge–Se": 1}, "made": {"Ge–Se": 1}}, "neighbours_Å": "Se 2.57, Se 2.71, Se 2.72, Se 2.72, Se 2.83, Se 3.05, Ge 3.10", "guest's_Bader_charge_e": 1.76, "cell's_moment_μB": 0, "atoms_within_3.6_Å_of_the_guest_xyz": "Se 0.74 2.18 -1.15; Se 0.83 -1.89 -1.76; Se -2.51 0.52 0.91; Se 1.26 0.73 2.30; Se -2.40 0.18 -1.48; Se -0.91 -2.45 1.58; Ge 2.40 1.91 0.43; Ge -1.50 -1.97 -2.33"}}}}, "charges_with_no_value": {"0": "In r²SCAN much of the spin lies in the film, away from the guest, in most or all of the cells."}, "doubts": ["Some of these results are doubtful; see the notes after them."], "notes_on_the_results": {"doubts": ["At charge +1 in cell 1, the guest binds to or undoes a flaw of the cell's own (Ge with 2 bonds, Ge with 3 bonds), which may hold some of the charge, and may be rarer in a real film.", "At charge +1 in cell 3, the guest binds to or undoes a flaw of the cell's own (Se with 1 bonds, Se with 3 bonds), which may hold some of the charge, and may be rarer in a real film.", "At charge +2 in cell 1, the guest binds to or undoes a flaw of the cell's own (Ge with 2 bonds, Ge with 3 bonds), which may hold some of the charge, and may be rarer in a real film.", "At charge +2 in cell 2, in r²SCAN, r²SCAN+rVV10, PBEsol, HSE06 and DD-PBE0, a hole lies in the film, or in a new bond between its anions.", "At charge +2 in cell 3, the guest binds to or undoes a flaw of the cell's own (Se with 1 bonds, Se with 3 bonds), which may hold some of the charge, and may be rarer in a real film.", "At charge +3 in cell 1, the guest binds to or undoes a flaw of the cell's own (Ge with 2 bonds, Ge with 3 bonds, Se with 3 bonds), which may hold some of the charge, and may be rarer in a real film.", "At charge +3 in cell 3, the guest binds to or undoes a flaw of the cell's own (Se with 1 bonds, Se with 3 bonds), which may hold some of the charge, and may be rarer in a real film."]}, "run_times": ["the guest's starting places, by geometry alone, 3 runs: 8 to 10 s each on 4 vCPUs (AMD EPYC 9755).", "relaxations with a learned potential, and not DFT, 24 runs (103 atoms): 3 to 16 s each on one shared H100.", "relaxations at each charge, in r²SCAN at the searches' cutoff, in our DFT code, 3 runs (103 atoms): 144 to 165 s each on one H100.", "single points in r²SCAN, then r²SCAN+rVV10, then PBEsol, with the search for lower states, in our DFT code, 12 runs (102 to 103 atoms): 239 to 1,830 s each on 8 vCPUs (AMD EPYC, AMD EPYC 9755).", "single points in HSE06, then DD-PBE0, with the search for lower states, in our DFT code, 3 runs (102 atoms): 45 to 49 s each on one H200.", "single points in HSE06, then DD-PBE0, with the search for lower states, in our DFT code, 9 runs (103 atoms): 50 to 83 s each on one H100.", "relaxations of the film with the guest taken out, in r²SCAN at the searches' cutoff, in our DFT code, 3 runs (102 atoms): 705 to 986 s each on 4 vCPUs (AMD EPYC 9755).", "single points in r²SCAN, with the search for lower states, in our DFT code, 3 runs (102 atoms): 416 to 720 s each on 8 vCPUs (AMD EPYC 9755).", "the free atom in r²SCAN, in our DFT code (1 atoms): 70 s on 8 vCPUs (AMD EPYC).", "the free atom in r²SCAN+rVV10, in our DFT code (1 atoms): 98 s on 8 vCPUs (AMD EPYC).", "the free atom in PBEsol, in our DFT code (1 atoms): 54 s on 8 vCPUs (AMD EPYC).", "the free atom in HSE06, in our DFT code (1 atoms): 101 s on 8 vCPUs (AMD EPYC).", "the free atom in DD-PBE0, in our DFT code (1 atoms): 118 s on 8 vCPUs (AMD EPYC 9755).", "the guest's own crystal, relaxed in r²SCAN, in our DFT code (2 atoms): 36 s on 8 vCPUs (AMD EPYC).", "the guest's own crystal, relaxed in r²SCAN+rVV10, in our DFT code (2 atoms): 35 s on 8 vCPUs (AMD EPYC).", "the guest's own crystal, relaxed in PBEsol, in our DFT code (2 atoms): 18 s on 8 vCPUs (AMD EPYC)."]}